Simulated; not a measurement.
{"formula": "Sc2Rh4Ir2B", "space_group": "I4/mmm", "property": "orbital make-up of the electronic states", "method": {"name": "r²SCAN, with Löwdin's projections of the states", "program": "our DFT code", "known_error": "In our tests on 61 crystals, our DFT code and VASP agreed within 0.05 eV on a centre and 1 point on a share nine times in ten, but another choice of orbitals often changes a share by 10 to 60% of itself, and typically moves a centre by 0.1 eV, or by 0.3 for an early metal's d and 0.7 for a metal's p."}, "notes": ["Our DFT code projects the states on free atoms' orbitals, made orthogonal by Löwdin's method, and our own script averages over energy, so counts and shares are approximate.", "A shell's centre is the mean energy of the middle 80% of its filled states, over all its element's atoms, and its marks are the means around their 10% and 90% points. Its count includes its share of the bonds, so a formally empty shell has one too.", "Energies are from the Fermi level, and states are counted down to −12 eV, or −17 for Sc 3d and B 2p. A shell may have gaps between its marks, so its centre is a mean and needn't be a level. Weight in a distant band can pull a mark far out, and the centre too.", "Densities of states are of both spins, and are converged to about 5%, except beside narrow peaks and in dips. Those at the Fermi level are averaged over about 0.1 eV, so beside a steep edge they take in its tail.", "The rest of the states lies in shells that aren't named, such as most elements' outer s, or in no orbital, as between the atoms. Most metals' empty p shells aren't projected on, so their neighbours' counts and shares take in part of that weight.", "The d shell of Sc is wide enough to take in part of the neighbours' states, so its weight in the filled states and at the Fermi level can be too high.", "These states are calculated without spin–orbit coupling, which would split Ir 5d."], "values": {"filled_shells": {"Sc 3d": {"electrons_per_atom": 1.8, "centre_eV": -2.42, "lower_mark_eV": -4.8, "upper_mark_eV": -0.4}, "Rh 4d": {"electrons_per_atom": 8.2, "centre_eV": -2.73, "lower_mark_eV": -5.0, "upper_mark_eV": -0.9}, "Ir 5d": {"electrons_per_atom": 7.9, "centre_eV": -2.9, "lower_mark_eV": -5.2, "upper_mark_eV": -0.8}, "B 2p": {"electrons_per_atom": 2.5, "centre_eV": -4.94, "lower_mark_eV": -6.7, "upper_mark_eV": -1.3}}, "states_at_the_fermi_level_per_eV_per_atom": 0.49, "mean_states_per_eV_per_atom_in_ranges_from_the_fermi_level": {"−1.5 to 0 eV": 1.08, "−0.3 to 0 eV": 0.6, "0 to 0.3 eV": 0.48, "0 to 1.5 eV": 0.37}, "shares_at_the_fermi_level_percent": {"Rh 4d": 47, "Ir 5d": 24, "Sc 3d": 11, "B 2p": 3, "the rest": 16}, "states_at_the_fermi_level_per_eV_per_atom_of_its_element": {"Sc 3d": 0.24, "Rh 4d": 0.51, "Ir 5d": 0.52, "B 2p": 0.13}}, "structure": {"cell": {"a": 5.645, "c": 7.975}, "sites": [["Sc", "4d", 0, 0.5, 0.25], ["Rh", "8h", 0.259, 0.259, 0], ["Ir", "4e", 0, 0, 0.2583], ["B", "2a", 0, 0, 0]], "relaxed_in": "r²SCAN", "starting_structure": "a calculated one from the Alexandria database"}, "ground_state": {"method": "r²SCAN", "program": "our DFT code", "energy_above_hull_meV_per_atom": 0, "magnetic_order": "none"}, "notes_on_the_results": {"notes": ["Within 1.5 eV of the Fermi level the density of states, per eV and atom and averaged over about 0.1 eV, is highest (1.78) at −1.25 eV. Within 1.5 eV of the Fermi level it is lowest (0.014) at the upper end of that range."]}, "run_times": {"this_property": ["Our DFT code, r²SCAN single point with density of states (9 atoms, 9×9×9 k-mesh, 17×17×17 k-mesh for the density of states): 21 s on 16 vCPUs (AMD EPYC)."]}}